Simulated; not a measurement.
{"formula": "LiTl2PS4", "space_group": "Fddd", "property": "relaxed structure and formation energy", "method": {"name": "r²SCAN+rVV10", "program": "our DFT code", "known_error": "On layered crystals in our tests, it missed measured formation enthalpies by 0.08 eV per atom and volumes by 1.9% on average. Its competing phases and elements may have used any of our builds. Put on one zero, their energies agreed within 0.13 meV per atom in nine of ten, but about one magnetic run in fifty ended in another state."}, "notes": ["A learned potential took the relaxation's first steps, and DFT finished it. No distortion of lower symmetry was looked for, except any that an order of spins or orbitals brings, so the crystal may be unstable against one.", "The values with spin–orbit coupling rest on a further run, with no atom moved. All the others leave it out. In our tests on six compounds, our DFT code and VASP differed by 0.01 eV per atom on average in the coupling's effect on the formation energy.", "The hull is built from a list of measured and predicted phases of these elements, in the same method. Most of those were relaxed by a learned potential and then loosely by DFT, which in a few left the potential's cell as it was.", "Without spin–orbit coupling, which lowers free atoms of Tl, Pb, Bi and Po, the cohesive energy is too high.", "The formation energy is relative to bcc Li, hcp Tl, black P (measured enthalpies usually start from red P or else from white P, which lies higher) and orthorhombic S₈.", "Our list of phases has no other structure of this formula, so none was compared.", "The gap in r²SCAN+rVV10 is typically 20 to 30% too narrow, by our tests.", "With spin–orbit coupling a gap in r²SCAN+rVV10 is usually too narrow, so it needn't be nearer the real one than the gap without."], "values": {"formation_energy_eV_per_atom": -0.643, "energy_above_hull_meV_per_atom": 57, "cohesive_energy_eV_per_atom": 3.42, "band_gap_eV": 2.15, "gap_is_direct": false, "least_direct_gap_eV": 2.23, "density_g_per_cm3": 4.79, "volume_Å3_per_atom": 24.93, "magnetic_order": "none", "formation_energy_with_spin_orbit_eV_per_atom": -0.603, "band_gap_with_spin_orbit_eV": 2.01, "least_direct_gap_with_spin_orbit_eV": 2.09, "dimensions_of_bonding": 2, "is_polar": false, "nearest_neighbours_Å": {"P–S": 2.05, "Li–S": 2.38, "Tl–S": 3.22}, "neighbours": {"Li": "4 S at 2.38 Å [LiS₄, with angles of 89, 120 and 122°]", "Tl": "8 S (4 at 3.22, 2 at 3.65 and 2 at 3.71 Å) and 2 Li at 3.66 Å [2 more S at 4.23 Å]", "P": "4 S at 2.05 Å", "S": "1 P at 2.05 Å, 1 Li at 2.38 Å and 4 Tl (2 at 3.22, 1 at 3.65 and 1 at 3.71 Å)"}, "shortest_distances_of_other_pairs_Å": {"Tl–P": 3.66}, "lowest_mixture_of_other_formulas": [{"formula": "Tl3PS4", "space_group": "Pnma", "share_of_atoms": 0.667, "formation_energy_eV_per_atom": -0.512, "structure_is_from": "the Materials Project"}, {"formula": "Li3PS4", "space_group": "Pmn2_1", "share_of_atoms": 0.333, "formation_energy_eV_per_atom": -1.076, "structure_is_from": "OQMD"}], "energy_above_that_mixture_meV_per_atom": 57}, "structure": {"origin_choice": 2, "cell": {"a": 5.787, "b": 12.035, "c": 22.914}, "sites": [["Li", "8a", 0.125, 0.125, 0.125], ["Tl", "16g", 0.125, 0.125, 0.3098], ["P", "8b", 0.125, 0.125, 0.625], ["S", "32h", 0.0815, 0.2756, 0.8245]], "relaxed_in": "r²SCAN+rVV10", "before_relaxation": {"source": "a calculated one from the Alexandria database", "space_group": "Fddd", "origin_choice": 2, "cell": {"a": 5.909, "b": 12.373, "c": 24.145}, "sites": [["Li", "8a", 0.125, 0.125, 0.125], ["Tl", "16g", 0.125, 0.125, 0.3159], ["P", "8b", 0.125, 0.125, 0.625], ["S", "32h", 0.0781, 0.2776, 0.8268]]}}, "notes_on_the_results": {"notes": ["Through its 4 S, Li shares edges with 6 Tl and 2 P, and corners with 4 Tl. Through its 8 S, Tl shares faces with 2 Tl, edges with 3 Li, 6 Tl and 2 P, and corners with 2 Li, 4 Tl and 4 P. Through its 4 S, P shares edges with 2 Li and 4 Tl, and corners with 8 Tl.", "The strongest bonds, judged by their lengths, form layers, and the shortest contact between those is S–S at 3.59 Å.", "No moments survive from a start with parallel spins.", "The band gap is indirect, from Γ to a point near k = (0.27, 0, 0.33). The least direct gap lies at a point near k = (0, 0.5, 0). Here k is in the reciprocal axes of the conventional cell."]}, "run_times": {"relaxation_and_ground_state": ["The learned potential PET-MAD, first guess at the structure, which DFT may not use (16 atoms): 19 s on 4 vCPUs (AMD EPYC).", "Our DFT code, r²SCAN+rVV10 single point, 2 runs (16 atoms, 20 k-points): 11 s and 18 s (spin-polarised) on 4 vCPUs (Intel Xeon).", "Our DFT code, r²SCAN+rVV10 relaxation, 2 runs (16 atoms): 13 s (120 k-points, 2 steps) and 17 s (20 k-points, 9 steps) on 16 vCPUs (Intel Xeon).", "Our DFT code, r²SCAN+rVV10 single point with band energies, 2 runs (16 atoms, 20 k-points): 10 s (bands at 35 k-points) and 13 s (bands at 43 k-points) on 16 vCPUs (Intel Xeon).", "Our DFT code, r²SCAN+rVV10 single point with band energies (16 atoms, 20 k-points, bands at 7 k-points): 12 s on 4 vCPUs (Intel Xeon).", "Our DFT code, r²SCAN+rVV10+SOC single point with band energies, 2 runs (16 atoms, 20 k-points): 7 s (bands at 13 k-points) and 29 s (with a search for the band edges over many further k-points) on 16 vCPUs.", "Together these used 28 vCPU-minutes."]}}